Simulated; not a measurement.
{"formula": "Hg3RuF6", "space_group": "P-31m", "property": "orbital make-up of the electronic states", "method": {"name": "r²SCAN, with Löwdin's projections of the states", "program": "our DFT code", "known_error": "In our tests on 61 crystals, our DFT code and VASP agreed within 0.05 eV on a centre and 1 point on a share nine times in ten, but another choice of orbitals often changes a share by 10 to 60% of itself, and typically moves a centre by 0.1 eV, or by 0.3 for an early metal's d and 0.7 for a metal's p."}, "notes": ["Our DFT code projects the states on free atoms' orbitals, made orthogonal by Löwdin's method, and our own script averages over energy, so counts and shares are approximate.", "A shell's centre is the mean energy of the middle 80% of its filled states, over all its element's atoms, and its marks are the means around their 10% and 90% points. Its count includes its share of the bonds, so a formally empty shell has one too.", "What a shell has below the lowest energy that is counted, as in the 2s bands of N, O and F, is left out, so its count can be short.", "Energies are from the Fermi level, and states are counted down to −12 eV, or −17 for Hg 5d. A shell may have gaps between its marks, so its centre is a mean and needn't be a level. Weight in a distant band can pull a mark far out, and the centre too.", "Densities of states are of both spins, and are converged to about 5%, except beside narrow peaks and in dips. Those at the Fermi level are averaged over about 0.1 eV, so beside a steep edge they take in its tail.", "These states are calculated without spin–orbit coupling, which would split Hg 5d.", "The remaining notes are on the crystal's structure and ground state.", "Without a U, r²SCAN can turn an insulating oxide or halide with moments into a metal.", "The magnetic orders were compared without spin–orbit coupling, which is strong on Ru, and can change which is lowest.", "r²SCAN can give a metal moments that are too large, or that the real one lacks, and can choose the wrong order."], "caution": "Some of these results are doubtful; see the notes after them.", "structure": {"cell": {"a": 5.101, "c": 7.287}, "sites": [["Hg", "1a", 0, 0, 0], ["Hg", "2c", "1/3", "2/3", 0], ["Ru", "1b", 0, 0, 0.5], ["F", "6k", 0.2954, 0, 0.3463]], "relaxed_in": "r²SCAN", "starting_structure": "a calculated one from the Alexandria database"}, "values": {"filled_shells": {"Hg 5d": {"electrons_per_atom": 10.0, "centre_eV": -6.85, "lower_mark_eV": -8.1, "upper_mark_eV": -5.9}, "Ru 4d": {"electrons_per_atom": 5.3, "centre_eV": -5.79, "lower_mark_eV": -7.9, "upper_mark_eV": -1.9}, "F 2p": {"electrons_per_atom": 5.5, "centre_eV": -4.89, "lower_mark_eV": -7.3, "upper_mark_eV": -3.3}}, "states_at_the_fermi_level_per_eV_per_atom": 0.18, "mean_states_per_eV_per_atom_in_ranges_from_the_fermi_level": {"−1.5 to 0 eV": 0.096, "−0.3 to 0 eV": 0.13, "0 to 0.3 eV": 0.66, "0 to 1.5 eV": 0.27}, "shares_at_the_fermi_level_percent": {"Ru 4d": 37, "F 2p": 16, "Hg 5d": 2, "the rest": 45}, "states_at_the_fermi_level_per_eV_per_atom_of_its_element": {"Hg 5d": 0.013, "Ru 4d": 0.67, "F 2p": 0.047}}, "ground_state": {"method": "r²SCAN", "program": "our DFT code", "energy_above_hull_meV_per_atom": 39, "magnetic_order": "antiferromagnetic", "kind_of_order_is_decided_in_this_method": false}, "notes_on_the_results": {"notes": ["Within 1.5 eV of the Fermi level the density of states, per eV and atom and averaged over about 0.1 eV, is highest (1.20) at +0.30 eV. It stays above half of that from +0.18 to +0.38 eV. Within 1.5 eV of the Fermi level it is lowest (0.075) at the upper end of that range.", "The rest of the states lies in shells that aren't named, such as most elements' outer s, or in no orbital, as between the atoms. At the Fermi level it is so large that the named shells are a poor description. Most metals' empty p shells aren't projected on, so their neighbours' counts and shares take in part of that weight.", "The remaining notes are on the crystal's structure and ground state.", "The magnetic order is undecided, since the lowest states are too close to rank with confidence."]}, "run_times": {"this_property": ["Our DFT code, r²SCAN single point with density of states (20 atoms, 192 k-points, 1,125-point k-mesh for the density of states, spin-polarised): 1.7 min on 16 vCPUs (Intel Xeon)."]}}